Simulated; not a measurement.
{"formula": "C16H16ClN3O4", "space_group": "P-1", "property": "electric field gradients and quadrupole couplings", "method": {"name": "r²SCAN+rVV10", "program": "dft", "known_error": "In our tests on 74 crystals, 83 quadrupole couplings of various elements lay typically 10% from the measured ones, and within 25% four times in five, though small ones can be far off."}, "notes": ["The gradients are for atoms at rest. Vzz is the tensor's principal value of largest size. A coupling is the size of eQVzz/h, for the isotope's tabulated quadrupole moment Q (Stone, IAEA, INDC(NDS)-0833, 2021). A site's number counts its element's sites in the structure's order.", "Our tests had no ²H, and no ¹⁴N in a molecule. Where water or a CH₃, NH₃ or NH₄ group turns, a measured coupling is an average, and can be far smaller.", "The remaining notes are on the crystal's structure and ground state.", "In a crystal of molecules, the gap in r²SCAN+rVV10 was typically 35 to 45% narrower than by G₀W₀ in our tests."], "caution": "Some of these results are doubtful; see the notes after them.", "values": {"sites": {"C1": {"Vzz_1e21_V_per_m2": 2.77, "asymmetry": 0.14}, "C2": {"Vzz_1e21_V_per_m2": 2.92, "asymmetry": 0.17}, "C3": {"Vzz_1e21_V_per_m2": 2.8, "asymmetry": 0.9}, "C4": {"Vzz_1e21_V_per_m2": 3.22, "asymmetry": 0.08}, "C5": {"Vzz_1e21_V_per_m2": -1.87, "asymmetry": 0.84}, "C6": {"Vzz_1e21_V_per_m2": 3.93, "asymmetry": 0.35}, "C7": {"Vzz_1e21_V_per_m2": 5.4, "asymmetry": 0.18}, "C8": {"Vzz_1e21_V_per_m2": 4.63, "asymmetry": 0.29}, "C9": {"Vzz_1e21_V_per_m2": 2.89, "asymmetry": 0.13}, "C10": {"Vzz_1e21_V_per_m2": 3.12, "asymmetry": 0.21}, "C11": {"Vzz_1e21_V_per_m2": -2.0, "asymmetry": 0.48}, "C12": {"Vzz_1e21_V_per_m2": 5.05, "asymmetry": 0.03}, "C13": {"Vzz_1e21_V_per_m2": 0.8, "asymmetry": 0.86}, "C14": {"Vzz_1e21_V_per_m2": 0.97, "asymmetry": 0.94}, "C15": {"Vzz_1e21_V_per_m2": -1.06, "asymmetry": 0.72}, "C16": {"Vzz_1e21_V_per_m2": -2.96, "asymmetry": 0.99}, "H1": {"Vzz_1e21_V_per_m2": 2.75, "asymmetry": 0.08, "isotope": "2H", "quadrupole_coupling_size_MHz": 0.19, "highest_NQR_line_MHz": 0.146}, "H2": {"Vzz_1e21_V_per_m2": 2.92, "asymmetry": 0.07, "isotope": "2H", "quadrupole_coupling_size_MHz": 0.202, "highest_NQR_line_MHz": 0.155}, "H3": {"Vzz_1e21_V_per_m2": 2.59, "asymmetry": 0.05, "isotope": "2H", "quadrupole_coupling_size_MHz": 0.179, "highest_NQR_line_MHz": 0.136}, "H4": {"Vzz_1e21_V_per_m2": 2.61, "asymmetry": 0.04, "isotope": "2H", "quadrupole_coupling_size_MHz": 0.181, "highest_NQR_line_MHz": 0.137}, "H5": {"Vzz_1e21_V_per_m2": 2.75, "asymmetry": 0.1, "isotope": "2H", "quadrupole_coupling_size_MHz": 0.19, "highest_NQR_line_MHz": 0.147}, "H6": {"Vzz_1e21_V_per_m2": 2.91, "asymmetry": 0.06, "isotope": "2H", "quadrupole_coupling_size_MHz": 0.201, "highest_NQR_line_MHz": 0.154}, "H7": {"Vzz_1e21_V_per_m2": 2.76, "asymmetry": 0.09, "isotope": "2H", "quadrupole_coupling_size_MHz": 0.191, "highest_NQR_line_MHz": 0.148}, "H8": {"Vzz_1e21_V_per_m2": 2.86, "asymmetry": 0.09, "isotope": "2H", "quadrupole_coupling_size_MHz": 0.198, "highest_NQR_line_MHz": 0.153}, "H9": {"Vzz_1e21_V_per_m2": 2.71, "asymmetry": 0.07, "isotope": "2H", "quadrupole_coupling_size_MHz": 0.188, "highest_NQR_line_MHz": 0.144}, "H10": {"Vzz_1e21_V_per_m2": 2.67, "asymmetry": 0.04, "isotope": "2H", "quadrupole_coupling_size_MHz": 0.185, "highest_NQR_line_MHz": 0.14}, "H11": {"Vzz_1e21_V_per_m2": 2.8, "asymmetry": 0.07, "isotope": "2H", "quadrupole_coupling_size_MHz": 0.193, "highest_NQR_line_MHz": 0.148}, "H12": {"Vzz_1e21_V_per_m2": 2.7, "asymmetry": 0.09, "isotope": "2H", "quadrupole_coupling_size_MHz": 0.187, "highest_NQR_line_MHz": 0.144}, "H13": {"Vzz_1e21_V_per_m2": 2.77, "asymmetry": 0.09, "isotope": "2H", "quadrupole_coupling_size_MHz": 0.192, "highest_NQR_line_MHz": 0.148}, "H14": {"Vzz_1e21_V_per_m2": 2.77, "asymmetry": 0.03, "isotope": "2H", "quadrupole_coupling_size_MHz": 0.191, "highest_NQR_line_MHz": 0.145}, "H15": {"Vzz_1e21_V_per_m2": 2.7, "asymmetry": 0.04, "isotope": "2H", "quadrupole_coupling_size_MHz": 0.187, "highest_NQR_line_MHz": 0.142}, "H16": {"Vzz_1e21_V_per_m2": 2.76, "asymmetry": 0.04, "isotope": "2H", "quadrupole_coupling_size_MHz": 0.19, "highest_NQR_line_MHz": 0.145}, "O1": {"Vzz_1e21_V_per_m2": 15.1, "asymmetry": 0.4, "isotope": "17O", "quadrupole_coupling_size_MHz": 9.38, "highest_NQR_line_MHz": 2.73}, "O2": {"Vzz_1e21_V_per_m2": -14.8, "asymmetry": 0.0, "isotope": "17O", "quadrupole_coupling_size_MHz": 9.17, "highest_NQR_line_MHz": 2.75}, "O3": {"Vzz_1e21_V_per_m2": -15.1, "asymmetry": 0.05, "isotope": "17O", "quadrupole_coupling_size_MHz": 9.32, "highest_NQR_line_MHz": 2.79}, "O4": {"Vzz_1e21_V_per_m2": 15.2, "asymmetry": 0.38, "isotope": "17O", "quadrupole_coupling_size_MHz": 9.42, "highest_NQR_line_MHz": 2.75}, "N1": {"Vzz_1e21_V_per_m2": -5.12, "asymmetry": 0.54, "isotope": "14N", "quadrupole_coupling_size_MHz": 2.53, "highest_NQR_line_MHz": 2.24}, "N2": {"Vzz_1e21_V_per_m2": -8.96, "asymmetry": 0.76, "isotope": "14N", "quadrupole_coupling_size_MHz": 4.43, "highest_NQR_line_MHz": 4.16}, "N3": {"Vzz_1e21_V_per_m2": -9.66, "asymmetry": 0.16, "isotope": "14N", "quadrupole_coupling_size_MHz": 4.78, "highest_NQR_line_MHz": 3.77}, "Cl": {"Vzz_1e21_V_per_m2": 33.9, "asymmetry": 0.03, "Vzz_axis": "along b (towards a neighbouring C)", "isotope": "35Cl", "quadrupole_coupling_size_MHz": 67.0, "highest_NQR_line_MHz": 33.5}}}, "structure": {"cell": {"a": 8.866, "b": 10.189, "c": 11.12, "alpha": 123.15, "beta": 91.94, "gamma": 109.24}, "sites": [["C", "2i", 0.0611, 0.1682, 0.2475], ["C", "2i", 0.0513, 0.2994, 0.2443], ["C", "2i", 0.1245, 0.7355, 0.14], ["C", "2i", 0.1673, 0.2086, 0.3693], ["C", "2i", 0.1504, 0.4713, 0.3616], ["C", "2i", 0.1474, 0.6103, 0.3479], ["C", "2i", 0.1438, 0.2771, 0.8586], ["C", "2i", 0.2062, 0.7813, 0.5029], ["C", "2i", 0.2616, 0.3793, 0.4879], ["C", "2i", 0.256, 0.5132, 0.4852], ["C", "2i", 0.2465, 0.6783, 0.1653], ["C", "2i", 0.3526, 0.1532, 0.06], ["C", "2i", 0.3615, 0.6965, 0.6156], ["C", "2i", 0.375, 0.8305, 0.588], ["C", "2i", 0.3857, 0.6779, 0.1132], ["C", "2i", 0.4315, 0.7119, 0.0032], ["H", "2i", 0.0306, 0.7303, 0.8504], ["H", "2i", 0.0104, 0.9657, 0.845], ["H", "2i", 0.0226, 0.5746, 0.2917], ["H", "2i", 0.113, 0.7659, 0.5613], ["H", "2i", 0.0963, 0.1406, 0.767], ["H", "2i", 0.1769, 0.1061, 0.3704], ["H", "2i", 0.1669, 0.2958, 0.965], ["H", "2i", 0.2228, 0.0643, 0.0082], ["H", "2i", 0.2552, 0.3492, 0.8466], ["H", "2i", 0.3095, 0.7232, 0.7105], ["H", "2i", 0.3438, 0.4108, 0.5834], ["H", "2i", 0.3678, 0.2725, 0.1649], ["H", "2i", 0.4234, 0.0938, 0.079], ["H", "2i", 0.4164, 0.9576, 0.6939], ["H", "2i", 0.465, 0.8383, 0.5247], ["H", "2i", 0.4852, 0.7079, 0.6482], ["O", "2i", 0.024, 0.3423, 0.852], ["O", "2i", 0.1592, 0.8412, 0.1141], ["O", "2i", 0.3334, 0.6574, 0.8915], ["O", "2i", 0.4067, 0.1889, 0.9561], ["N", "2i", 0.2536, 0.6231, 0.2514], ["N", "2i", 0.39, 0.5918, 0.2523], ["N", "2i", 0.4692, 0.6243, 0.1687], ["Cl", "2i", 0.2056, 0.9529, 0.4936]], "relaxed_in": "r²SCAN+rVV10", "starting_structure": "a measured one from the Crystallography Open Database"}, "ground_state": {"method": "r²SCAN+rVV10", "program": "dft", "energy_above_hull_meV_per_atom": 282, "magnetic_order": "none"}, "notes_on_the_results": {"notes": ["By Löwdin's projections, Cl's p orbital along the axis of Vzz holds 1.31 electrons, and the two across it 1.96 each on average. These counts move charge from anions to cations, so they compare only between sites with like neighbours, and to about 0.03 electron. In our tests such counts followed large changes of a gradient, but not always those of about 10%.", "Where the asymmetry is near 1, Vzz's sign and axis say little.", "The remaining notes are on the crystal's structure and ground state.", "The crystal's relaxation moved far from the starting structure.", "Its volume ends 8% smaller than in the measured structure from which it began. The calculation leaves out thermal and zero-point expansion."]}, "run_times": {"this_property": ["r²SCAN+rVV10 single point with electric field gradients (80 atoms, 60 k-points): 81 s on 16 vCPUs (Intel Xeon).", "r²SCAN+rVV10 single point (80 atoms, 60 k-points): 2.3 min on 16 vCPUs (Intel Xeon).", "Together these used 59 vCPU-minutes."]}}